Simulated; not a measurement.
{"formula": "NbO(PO4)", "space_group": "Cc", "property": "Bader charges", "method": {"name": "r²SCAN, with Bader's analysis of the density", "program": "our DFT code", "known_error": "In our tests on over 100 crystals, our DFT code's and VASP's mean charges of an element differed by 0.01 e in the median, and by about 0.3 e at most, in perchlorates, where our DFT code's match a calculation with all the electrons."}, "notes": ["Sites are numbered by element in the order of the structure's list, and are given only where an element's atoms differ by 0.05 e or more.", "A Bader charge is not an oxidation state: in a salt it's usually smaller, and in an alloy it also counts how the atoms share the space.", "Our own script averages the atoms' charges, and gives any maximum of the density on a bond between two like atoms of a non-metal or metalloid to those atoms.", "The remaining notes are on the crystal's structure and ground state.", "In a wide-gap oxide of Ti, V, Nb, Ta, Mo or W, the gap in r²SCAN is typically 0 to 15% below the measured edge of absorption, by our tests."], "values": {"mean_charges_e": {"Nb": 2.95, "P": 3.91, "O": -1.37}, "charges_of_unlike_sites_e": {"O1": -1.45, "O2": -1.46, "O3": -1.05, "O4": -1.46, "O5": -1.45}, "mean_basin_volumes_Å3": {"Nb": 9.1, "P": 2.7, "O": 15.6}}, "structure": {"cell": {"a": 7.483, "b": 7.35, "c": 7.514, "beta": 119.33}, "sites": [["Nb", "4a", 0, 0.2383, 0], ["P", "4a", 0.2231, 0.3731, 0.7243], ["O", "4a", 0.0584, 0.4967, 0.5609], ["O", "4a", 0.1264, 0.2518, 0.8186], ["O", "4a", 0.225, 0.1735, 0.2256], ["O", "4a", 0.3172, 0.2543, 0.6253], ["O", "4a", 0.3917, 0.4908, 0.8924]], "relaxed_in": "r²SCAN", "starting_structure": "a calculated one from the Open Quantum Materials Database"}, "ground_state": {"method": "r²SCAN", "program": "our DFT code", "energy_above_hull_meV_per_atom": 11, "magnetic_order": "none"}, "notes_on_the_results": {"notes": ["The remaining notes are on the crystal's structure and ground state.", "The crystal lies 11 meV per atom above another structure of this formula, a measured one (COD 8103499) in space group P2_1/c."]}, "run_times": {"this_property": ["Our DFT code, r²SCAN single point with Bader charges (14 atoms, 243 k-points): 16 s on 16 vCPUs (AMD EPYC)."]}}